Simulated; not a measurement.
{"formula": "TiS2", "space_group": "P-3m1", "property": "relaxed structure and ground state", "method": {"name": "r²SCAN", "program": "ABINIT 10.8.3", "in_general": "The crystal is relaxed with density functional theory in ABINIT, a plane-wave PAW code, using r²SCAN, a meta-GGA functional, with spin. DFT starts from a learned potential's guess (PET-MAD or PET-OMat) where that lies near the starting structure, and from the starting structure too where the guess goes far. A few collinear magnetic orders are tried wherever a moment survives, and the relaxation keeps the starting symmetry unless such an order lowers it. All this is at 0 K, for perfectly ordered crystals, without zero-point energy, spin–orbit coupling, a Hubbard U or long-range dispersion forces. ABINIT's PAW files are the JTH set, which was made with PBE."}, "structure": {"cell": {"a": 3.431, "c": 5.963}, "sites": [["Ti", "1a", 0, 0, 0], ["S", "2d", "1/3", "2/3", 0.235]], "relaxed_in": "r²SCAN", "starting_structure": "a measured one from the Crystallography Open Database", "before_relaxation": {"space_group": "P-3m1", "cell": {"a": 3.412, "c": 5.695}, "sites": [["Ti", "1a", 0, 0, 0], ["S", "2d", "1/3", "2/3", 0.25]]}}, "values": {"volume_Å3_per_atom": 20.26, "density_g_per_cm3": 3.06, "formation_energy_eV_per_atom": -1.502, "band_gap_eV": 0.23, "least_direct_gap_eV": 0.64, "magnetic_order": "none"}, "measured": ["Measured at an unlisted temperature: a = 3.412 Å and c = 5.695 Å (Ehrlich, Zeitschrift für anorganische und allgemeine Chemie 260, 1, 1949; COD 1537865). The relaxed volume is 5.9% larger. In the measured cell, the relaxed fractional coordinates put every atom within 0.09 Å of its measured place."], "notes_on_the_results": {"notes": ["Relaxed TiS₂: space group P-3m1, 3 atoms in the primitive cell, 20.26 Å³ per atom, 3.06 g/cm³", "Neighbours: Ti has 6 S at 2.43 Å [TiS₆ octahedron]. S has 3 Ti at 2.43 Å. The shortest Ti–Ti distance is 3.43 Å.", "The strongest bonds, judged by their lengths, form layers, and the shortest contact between those is S–S at 3.73 Å.", "Formation energy: −1.502 eV per atom, from ω-Ti (space group P6/mmm, lower in r²SCAN than its usual form) and orthorhombic S₈ (space group Fddd).", "Magnetism: no moments. No lower state came from starting with parallel or opposed spins.", "Band gap (r²SCAN): 0.23 eV, indirect, from Γ to L. The least direct gap is 0.64 eV, at Γ."]}, "run_times": {"this_calculation": ["ABINIT, r²SCAN single point, 5 runs: from 29 s (3 atoms, 192 k-points, light settings) to 2.2 min (6 atoms, 96 k-points, spin-polarised, light settings) on 16 vCPUs, summing to 5.2 min.", "The learned potential PET-OMat, finite-difference Hessian to precondition DFT's relaxation, 2 runs (3 atoms): 7 to 11 s each on 4 vCPUs.", "ABINIT, r²SCAN relaxation, 2 runs (3 atoms, 6 steps): 2.8 min (375 k-points) and 3.4 min (196 k-points) on 16 vCPUs.", "ABINIT, r²SCAN single point with band energies (3 atoms, 375 k-points, bands at 284 k-points): 75 s on 16 vCPUs (Intel Xeon).", "Together these used 3.4 vCPU-hours."]}}